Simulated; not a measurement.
{"formula": "Ni3P", "space_group": "Cmcm", "property": "electric field gradients and quadrupole couplings", "method": {"name": "r²SCAN", "program": "our DFT code", "known_error": "In our tests on 74 crystals, 83 quadrupole couplings of various elements lay typically 10% from the measured ones, and within 25% four times in five, though small ones can be far off."}, "notes": ["The gradients are for atoms at rest. Vzz is the tensor's principal value of largest size. A coupling is the size of eQVzz/h, for the isotope's tabulated quadrupole moment Q (Stone, IAEA, INDC(NDS)-0833, 2021). A site's number counts its element's sites in the structure's order."], "caution": "Some of these results are doubtful; see the notes after them.", "values": {"sites": {"Ni1": {"Vzz_1e21_V_per_m2": -5.33, "asymmetry": 0.27, "Vzz_axis": "along c", "isotope": "61Ni", "quadrupole_coupling_size_MHz": 20.9, "highest_NQR_line_MHz": 10.6}, "Ni2": {"Vzz_1e21_V_per_m2": -3.37, "asymmetry": 0.15, "Vzz_axis": "at 60° to its shortest bond (to P)", "isotope": "61Ni", "quadrupole_coupling_size_MHz": 13.2, "highest_NQR_line_MHz": 6.63}, "P": {"Vzz_1e21_V_per_m2": 1.42, "asymmetry": 0.32}}}, "structure": {"cell": {"a": 3.353, "b": 7.785, "c": 6.58}, "sites": [["Ni", "4c", 0, 0.0567, 0.25], ["Ni", "8f", 0, 0.3563, 0.0588], ["P", "4c", 0, 0.7593, 0.25]], "relaxed_in": "r²SCAN", "starting_structure": "a calculated one from the Alexandria database"}, "ground_state": {"method": "r²SCAN", "program": "our DFT code", "energy_above_hull_meV_per_atom": 7, "magnetic_order": "none"}, "notes_on_the_results": {"notes": ["By Löwdin's projections, Ni1's d orbitals hold 8.92 electrons, and dxy + dx²−y² − (dxz + dyz)/2 − dz² is −0.22, with z along the axis of Vzz; Ni2's d orbitals hold 8.91 electrons, and dxy + dx²−y² − (dxz + dyz)/2 − dz² is −0.10, with z along the axis of Vzz. These counts move charge from anions to cations, so they compare only between sites with like neighbours, and to about 0.03 electron. A positive imbalance makes Vzz more positive, but uneven p orbitals, which aren't counted, often outweigh it.", "The gradient at Ni1 and Ni2 is less sure than the known error says. In our repeats of gradients over 0.3 × 10²¹ V/m² that passed our other checks, our DFT code's and VASP's sizes differed by over a quarter at 17 of 48 sites of Ni and 12 of 44 of Ir, against 4% of all others.", "At P, a coarser mesh of k-points may change the gradient by up to a quarter, or by 0.04 × 10²¹ V/m² where it is small.", "The remaining notes are on the crystal's structure and ground state.", "The crystal lies 7 meV per atom above another structure of this formula, a measured one (COD 9011823) in space group I-4."]}, "run_times": {"this_property": ["Our DFT code, r²SCAN single point with electric field gradients, 2 runs (8 atoms): 10 s (2,240 k-points) and 24 s (5,120 k-points) on 16 vCPUs (AMD EPYC).", "Our DFT code, r²SCAN single point (8 atoms, 1,024 k-points): 26 s on 4 vCPUs (AMD EPYC).", "Together these used 11 vCPU-minutes."]}}